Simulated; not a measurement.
{"property": "core-level binding energies and their shifts (XPS)", "surface": "α-cristobalite SiO₂(101) with 4.9 single silanols per nm²", "species": "What this step leaves on the surface.", "step": "First ligand exchange, on α-cristobalite SiO₂(101) with 4.9 single silanols per nm²: CrO₂Cl₂ binds at O–H and loses Cl as HCl", "equation": "O–H* + CrO₂Cl₂ → O–CrO₂Cl* + HCl", "notation": "A star marks what is bound to the surface.", "molecules": ["CrO₂Cl₂, dichlorodioxochromium", "HCl, hydrogen chloride"], "structure_from": "r²SCAN+rVV10 in our DFT code relaxed it, after a search with a learned potential. In that functional the step's energy is -0.04 eV, where a negative one is downhill. That doesn't show that the step occurs, and the product may have lower forms.", "series": ["Core levels after a step on α-cristobalite SiO₂(101) with 4.9 single silanols per nm²: MO₂Cl₂ binds at O–H and loses Cl as HCl, changing the central atom M"], "slab": "The slab was cut from the bulk crystal, with two sheets of tetrahedra. Its lowest layers are held at the bulk's places, and their cut bonds are capped with H. Its top was annealed with the learned potential PET-MAD-S 1.6, and r²SCAN+rVV10 then chose among several forms. Here its cell has 66 O, 32 Si, 15 H, Cr and Cl in all, on 1.63 nm², which makes 0.61 of the added species per nm².", "definition": "A binding energy is the energy that takes one electron out of that atom's core shell, with the other electrons relaxed and the nuclei held, as in the main line of an X-ray photoelectron spectrum (XPS). It counts from the clean face's vacuum level, with the substrate's own lines held where they are on the clean face, as spectra are aligned in practice. A measured spectrum counts from the sample's Fermi level, and so lies several eV lower, so it's the distances between the lines here, the substrate's included, that compare with one. A shift is this line less the other, so that a positive one is a higher binding energy. Its initial-state part is the change in the depth of the shell's Kohn–Sham level without a hole, and its final-state part is the rest, which is negative where the hole is better screened. Satellites, multiplets and vibrations are left out.", "method": "Plane-wave PAW DFT in VASP 6.6.1, in r²SCAN, HSE06 and PBEsol, all on that one structure, with a cutoff of 450 eV, real-space projectors, Gaussian smearing of 0.05 eV, the Γ point, and the Coulomb kernel cut off across the vacuum. The PAW files are O, Si_GW, H, Cr_sv and Cl_GW. Each energy is the difference of two self-consistent total energies, with and without the hole (ΔSCF). The hole is spherical and has no spin, and the rest of the core is frozen. The runs have no spin. The electron leaves the slab. Our own classical correction turns the thin slab, with a hole in every cell, into a thick solid with one hole. It treats the hole as a charge in a layered dielectric (after Komsa and Pasquarello, Phys. Rev. Lett. 110, 095505, 2013), whose permittivity is the slab's own answer to a field in r²SCAN. With a hole the bands' fillings are held, with few or no empty bands, so VASP's warnings of too few bands and of their order are expected. The energy is minimised until a step gains under 3 meV, or for at most 16 steps (twice, if those still gain over 30), in PBEsol from the ground state's orbitals, and then in each other functional from the last one's. That aims at the state which grows out of the ground state, though where the hole pulls an empty level down, electrons can drift into it. Charges are Bader's, from critic2, and count the hole's own. They're only a rough guide to a shift, since a hole makes its atom's basin swell, and the border between two atoms of one element moves easily. So a species' gain of Bader electrons overstates what the hole draws from the slab, most of all where its atom is bonded to the surface. A bond here is a distance within about 0.4 Å of the sum of two covalent radii.", "scale": "The calculation gives only differences, so each functional is made to match one measured line of each element, which no shift depends on: Cr 2p3/2 at 574.26 eV from the Fermi level in chromium (as given by NIST Technical Note 1289), with HSE06 made to match r²SCAN on Cr(CO)6 gas instead; Cl 2p3/2 at 207.39 eV in HCl gas (as given by Beach, 1985); O 1s at 539.9 eV in H2O gas (as given by Ozaki et al., 2016); Si 2p3/2 at 107.1 eV in SiH4 gas (our estimate from the 107.3 eV that Ozaki et al., 2016 give for Si 2p, which we take for the doublet's centre). ", "known_errors": "Our lab check was on OH, water and small molecules on oxides, half of them on TiO₂. r²SCAN missed 14 measured shifts between two lines of one element in one sample by 0.30 eV on average, or 11% of their mean size (HSE06 by 0.31 eV and PBEsol by 0.29 eV), and by 1.1 at most, and had the right sign in 14 of the 14 of 0.2 eV or more. It missed 4 distances between lines of unlike elements by 0.34 eV on average, or 0.16% (HSE06 by 0.26 eV and PBEsol by 0.53 eV), and by 0.5 at most. That met our own marks. It had no case like this one, with such a species on this sort of substrate, so these values' errors may be larger. A transition metal's own line in a compound is less sure: r²SCAN missed 6 measured shifts of Ti, Cr, Fe and Co between gases by 0.45 eV on average, or 18% (HSE06 by 0.30 eV). The scale of Cr is set in a metallic crystal, and carries over to other materials less well. On such scales r²SCAN's binding energies of gases were off from measurements by -0.1 to +0.1 eV for Sn, -1.2 to -0.3 eV for Ti, -1.1 to -0.3 eV for Cr, +0.3 to +0.4 eV for Fe and +0.2 to +0.9 eV for Co (at most 0.3%), and no other element was tested. A distance between such a line and another element's has that error too, and shifts between like compounds should be surer. On the molecules by which we chose the PAW files, r²SCAN's shifts differed on average from those of all-electron PySCF, whose whole core relaxes, by 0.07 eV for Cr (1%; 2 molecules; 0.01 eV in the final-state part alone), 0.09 eV for Cl (3%; 7 molecules; 0.03 eV in the final-state part alone), 0.03 eV for O (2%; 8 molecules; 0.05 eV in the final-state part alone) and 0.18 eV for Si (7%; 6 molecules; 0.11 eV in the final-state part alone). In tests on a few insulators and semiconductors, a line moved by 0.03 eV on average and 0.16 at most with the holes twice as far apart, at the same coverage (21 holes, in PBEsol); by 0.03 eV on average and 0.10 at most with a thicker slab (9 holes, in PBEsol); by 0.01 eV on average and 0.08 at most with a finer k-mesh (15 holes, in PBEsol); by 0.03 eV on average and 0.13 at most with a cutoff of 600 eV and exact projectors (9 holes, in r²SCAN). Between our thin slabs of one compound, the distance of the substrate's own lines from each other varies by up to about 0.4 eV (0.7 in SrTiO₃). No shift of a surface species from a free molecule was checked against measurements, and such a one also has the error of the face's vacuum level. The lines are for this coverage, and include the field of the species in the other cells. In three PBEsol tests outside metals, a quarter of the coverage moved a line by 0.14 to 0.37 eV, or 14 to 27% of the species' change to the vacuum level. A line also depends on its structure: bonds 0.02 Å shorter moved one molecule's Hf 4f by 0.22 eV.", "substrate": {"about": "Its own lines are of a hole on one atom near the clean slab's middle, which is only 4 Å under its outermost atoms, moved by their initial-state shifts to the mean of that element's atoms there.", "binding_energy_eV": {"Si 2p3/2": {"r²SCAN": 108.64, "HSE06": 108.69, "PBEsol": 108.4}, "O 1s": {"r²SCAN": 537.97, "HSE06": 537.95, "PBEsol": 537.94}}, "electronic_permittivity_in_the_slab's_middle_in_r²SCAN": 2.2, "change_of_the_vacuum_level_from_the_clean_face's_in_r²SCAN_eV": -0.06}, "lines": [{"line": "Cr 2p3/2", "atom": "Cr1", "which_is": "Cr in ClCrO2, bonded to 2 O and Cl, and to O of the surface", "atoms_like_it_with_itself": 1, "bond_lengths_ang": {"O": [1.56, 1.58], "Cl": [2.11], "surface O": [1.71]}, "height_over_the_clean_face's_outermost_heavy_atom_ang": 1.2, "binding_energy_eV": {"r²SCAN": null, "HSE06": null, "PBEsol": null}}, {"line": "Cl 2p3/2", "atom": "Cl2", "which_is": "Cl in ClCrO2, bonded to Cr", "atoms_like_it_with_itself": 1, "bond_lengths_ang": {"Cr": [2.11]}, "height_over_the_clean_face's_outermost_heavy_atom_ang": 2.6, "doubt": "Its energy was slow to settle, probably as electrons drifted into a level that the hole pulls down. So every functional's value may include some or all of that transfer, and a measured line may be split, or lie higher. ", "binding_energy_eV": {"r²SCAN": 205.83, "HSE06": 205.94, "PBEsol": 205.82}, "shifts": [{"from": "free CrO2Cl2's Cl bonded to Cr", "eV": {"r²SCAN": -0.66, "HSE06": -0.56, "PBEsol": -0.69}, "initial-state_part_in_r²SCAN_eV": 0.11, "final-state_part_in_r²SCAN_eV": -0.77}], "in_r²SCAN": {"bader_charge_without_and_with_the_hole_e": [-0.38, 0.18], "species'_gain_of_bader_electrons_with_the_hole": 0.25, "correction_for_the_hole's_images_already_included_eV": 2.23}}, {"line": "O 1s", "atom": "O3", "which_is": "O in ClCrO2, bonded to Cr", "atoms_like_it_with_itself": 2, "bond_lengths_ang": {"Cr": [1.58]}, "hydrogen_bonds": ["accepted from O, 2.05 Å from the H"], "height_over_the_clean_face's_outermost_heavy_atom_ang": 1.4, "doubt": "Its energy was slow to settle, probably as electrons drifted into a level that the hole pulls down. So every functional's value may include some or all of that transfer, and a measured line may be split, or lie higher. ", "binding_energy_eV": {"r²SCAN": 537.8, "HSE06": 538.02, "PBEsol": 537.85}, "shifts": [{"from": "the substrate's own line", "eV": {"r²SCAN": -0.18, "HSE06": 0.07, "PBEsol": -0.09}, "initial-state_part_in_r²SCAN_eV": 1.6, "final-state_part_in_r²SCAN_eV": -1.78}, {"from": "free CrO2Cl2's O bonded to Cr", "eV": {"r²SCAN": -0.96, "HSE06": -0.85, "PBEsol": -0.94}, "initial-state_part_in_r²SCAN_eV": -0.02, "final-state_part_in_r²SCAN_eV": -0.94}], "in_r²SCAN": {"bader_charge_without_and_with_the_hole_e": [-0.69, -0.48], "species'_gain_of_bader_electrons_with_the_hole": 0.36, "range_of_the_like_atoms'_initial-state_shifts_from_this_one_eV": [0.0, 0.2], "correction_for_the_hole's_images_already_included_eV": 2.14}}, {"line": "O 1s", "atom": "O4", "which_is": "surface O bonded to Si, and to Cr of the species", "atoms_like_it_with_itself": 1, "bond_lengths_ang": {"Si": [1.65], "species Cr": [1.71]}, "height_over_the_clean_face's_outermost_heavy_atom_ang": -0.4, "doubt": "Its energy was slow to settle, probably as electrons drifted into a level that the hole pulls down. So every functional's value may include some or all of that transfer, and a measured line may be split, or lie higher. ", "binding_energy_eV": {"r²SCAN": 538.21, "HSE06": 538.21, "PBEsol": 538.22}, "shifts": [{"from": "the substrate's own line", "eV": {"r²SCAN": 0.24, "HSE06": 0.26, "PBEsol": 0.28}, "initial-state_part_in_r²SCAN_eV": 1.28, "final-state_part_in_r²SCAN_eV": -1.04}], "in_r²SCAN": {"bader_charge_without_and_with_the_hole_e": [-1.24, -0.77], "correction_for_the_hole's_images_already_included_eV": 2.11}}], "agreement_of_the_functionals": {"shifts_whose_sign_they_agree_on": 3, "shifts_whose_sign_they_disagree_on": 0, "other_shifts_within_0.1_eV_of_zero_in_one_or_more": 1, "their_mean_span": "0.13 eV, or 26% of the shifts' mean size"}, "clean_face's_top_atoms'_binding_energies_in_r²SCAN_eV": ["O bonded to H and Si, 0.3 Å deep: 538.52", "O bonded to 2 Si, 1.3 Å deep: 538.13", "O bonded to 2 Si, 1.9 Å deep: 538.04", "O bonded to 2 Si, 2.9 Å deep: 537.98"], "structure": {"about": "In Å, with z along the outward normal. The atoms with lines are numbered, and the rest of the species and the slab's nearest atoms follow.", "cell_ang": [[12.857, 0.0, 0.0], [-2.052, 12.692, 0.0], [0.0, 0.0, 21.0]], "atoms": ["Cr1 0.00 0.00 0.00", "Cl2 -1.64 0.04 1.33", "O3 0.82 1.33 0.17", "O4 -0.58 -0.12 -1.60", "O 0.91 -1.21 0.35", "Si -0.59 -0.81 -3.10", "H -0.13 2.94 -0.67", "H 3.10 0.51 -0.42", "O 0.04 0.29 -4.10", "O -2.10 -1.19 -3.47", "O 0.28 -2.15 -3.08", "O -0.80 3.45 -1.15", "H 3.12 -2.42 -1.32", "O 3.18 0.04 -1.25", "O 1.98 1.72 -2.96", "Si 0.81 1.72 -4.08", "O -3.38 1.04 -3.16", "Si -3.57 -0.51 -3.56"]}, "run_times": ["the ground state of a slab in VASP, in PBEsol and then r²SCAN and then HSE06, with its answer to a field (115 atoms): 1,932 s on 16 vCPUs (AMD EPYC).", "a core hole of a slab in VASP, in PBEsol and then r²SCAN and then HSE06, 4 runs (115 atoms): 935 to 1,239 s each on 16 vCPUs (AMD EPYC, Intel Xeon)."]}